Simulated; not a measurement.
{"formula": "W5RuIr6", "space_group": "Immm", "property": "electric field gradients and quadrupole couplings", "method": {"name": "r²SCAN", "program": "dft", "known_error": "These runs use's own PAW data, which differ from the ground state's."}, "notes": ["The gradients are for atoms at rest. Vzz is the tensor's principal value of largest size. A coupling is the size of eQVzz/h, for the isotope's tabulated quadrupole moment Q (Stone, IAEA, INDC(NDS)-0833, 2021). A site's number counts its element's sites in the structure's order.", "Spin–orbit coupling is left out, which can move the gradients at and beside W and Ir. In our tests it moved some heavy elements' by next to nothing, and Bi's in Bi₂Se₃ by over half.", "We haven't compared a gradient at W1, W2 and W3 with measurement, so the known error doesn't cover it."], "caution": "Some of these results are doubtful; see the notes after them.", "values": {"sites": {"W1": {"Vzz_1e21_V_per_m2": -3.41, "asymmetry": 0.85}, "W2": {"Vzz_1e21_V_per_m2": 4.24, "asymmetry": 0.18}, "W3": {"Vzz_1e21_V_per_m2": 6.34, "asymmetry": 0.38}, "Ru": {"Vzz_1e21_V_per_m2": 1.41, "asymmetry": 0.33, "isotope": "101Ru", "quadrupole_coupling_size_MHz": 15.7, "highest_NQR_line_MHz": 4.61}, "Ir1": {"Vzz_1e21_V_per_m2": -2.95, "asymmetry": 0.62, "Vzz_axis": "along b", "isotope": "191Ir", "quadrupole_coupling_size_MHz": 58.3, "highest_NQR_line_MHz": 30.9}, "Ir2": {"Vzz_1e21_V_per_m2": -4.85, "asymmetry": 0.07, "Vzz_axis": "at 47° to its shortest bond (to W)", "isotope": "191Ir", "quadrupole_coupling_size_MHz": 95.8, "highest_NQR_line_MHz": 47.9}}}, "structure": {"cell": {"a": 3.885, "b": 7.796, "c": 11.66}, "sites": [["W", "2a", 0, 0, 0], ["W", "4i", 0, 0, 0.3354], ["W", "4j", 0.5, 0, 0.1663], ["Ru", "2d", 0.5, 0, 0.5], ["Ir", "4h", 0, 0.2504, 0.5], ["Ir", "8l", 0, 0.251, 0.1663]], "relaxed_in": "r²SCAN", "starting_structure": "a calculated one from the Alexandria database"}, "ground_state": {"method": "r²SCAN", "program": "dft", "energy_above_hull_meV_per_atom": 53, "magnetic_order": "none"}, "notes_on_the_results": {"notes": ["At Ir1, a coarser mesh of k-points changes the gradient by 19%.", "At Ir2, a coarser mesh of k-points changes the gradient by 11%.", "By Löwdin's projections in the DFT code, Ir1's d orbitals hold 7.87 electrons, and dxy + dx²−y² − (dxz + dyz)/2 − dz² is +0.02, with z along the axis of Vzz; Ir2's d orbitals hold 7.87 electrons, and dxy + dx²−y² − (dxz + dyz)/2 − dz² is +0.01, with z along the axis of Vzz. These counts move charge from anions to cations, so they compare only between sites with like neighbours, and to about 0.03 electron. A positive imbalance makes Vzz more positive, but uneven p orbitals, which aren't counted, often outweigh it.", "The gradient at Ir1 and Ir2 is less sure than the known error says.", "At W1, W2, W3 and Ru, a coarser mesh of k-points may change the gradient by up to a quarter, or by 0.04 × 10²¹ V/m² where it is small.", "Where the asymmetry is near 1, Vzz's sign and axis say little."]}, "run_times": {"this_property": ["r²SCAN single point with electric field gradients (12 atoms, 1,080 k-points): 78 s on 4 vCPUs (Intel Xeon).", "r²SCAN single point with electric field gradients on a coarser k-mesh as a check (12 atoms, 540 k-points): 27 s on 4 vCPUs (Intel Xeon).", "r²SCAN single point (12 atoms, 540 k-points): 10 s on 16 vCPUs (AMD EPYC).", "Together these used 9.7 vCPU-minutes."]}}